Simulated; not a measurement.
{"guest": "I", "face": "Pt(111)", "about": "I in place of Pt, from the face inwards. That bears on whether it gathers at the face of a growing film of Pt, or is buried in it.", "method": "Plane-wave PAW DFT in VASP 6.6.1, with its usual datasets at 450 eV. rev-vdW-DF2 made the structures, from the proposals of the learned potential PET-MAD. RPBE, BEEF-vdW and r²SCAN+rVV10 are single points on those, with all lengths scaled to each one's own lattice. The face is an ideal one, in a small cell with no other defect, and energies are electronic unless they say otherwise. The slab is Pt42, 11.4 Å thick with its lowest 14 atoms held, in a cell of 0.47 nm² by 24.9 Å. Its k-mesh is 3×3 for structures and 5×5 for energies, which are extrapolated from a Gaussian smearing of 0.2 eV, and have a dipole correction. The slab's runs have no spin, and each state was tested for a magnet from one start in rev-vdW-DF2. Against rev-vdW-DF2's, lengths are +1.0% in RPBE, +1.1% in BEEF-vdW, -0.4% in r²SCAN+rVV10. The guest is counted from HI less ½ H2, in the gas, and the atom that it replaces from solid Pt.", "search": "One Pt atom was replaced in each of 3 of its planes. At each site, PET-MAD relaxed 32 starts up to 1.5 Å off the site, and DFT the lowest one or two that stayed within 2.4 Å of it and left the other atoms on theirs. Any structure in which whole planes of the film had slid was set aside, even if lower, since these values are for the unfaulted film. The guest may be lower between the atoms, on top of the face, or where a neighbour has filled the site, none of which is sought here, and nor is any barrier.", "known_errors": ["Our check against measurements, mostly quoted ones, had only lone atoms in pure metals, with no halogen and only two on a lattice site. It added the interstitials' zero-point energies. For the deepest H's energy against the enthalpy of solution in the bulk, in 14 cases (H), rev-vdW-DF2 was off by a mean 0.11 eV (24% of their mean size), and by 21% in the changes between them, which met our mark. The first figure is 42% in RPBE, 52% in BEEF-vdW and 23% in r²SCAN+rVV10. For the face's state against the deepest, beside the enthalpy of segregation, in 15 cases (C, S, Si and H), rev-vdW-DF2 was off by a mean 0.29 eV (23% of their mean size), and by 56% in the changes between them, which missed our mark. The first figure is 25% in RPBE, 25% in BEEF-vdW and 30% in r²SCAN+rVV10. Those on a lattice site were off by 0.70 eV (50%) and 0.75 eV (79%), against measurements that we had marked beforehand as weak.", "In random samples, the differences between a case's states and tops moved by a mean 0.01 eV (1% of their mean size) and at most 0.10 eV, in 174 cases, with two more k-points each way in rev-vdW-DF2. Lone atoms' formation energies then moved by a mean 0.01 eV (1% of their mean size) and at most 0.14 eV, in 171 cases. The Bader charges' grid wasn't tested.", "Our DFT code, a second code with its own datasets, differed on the energies between states and tops by a mean 0.02 eV (1% of their mean size) and at most 0.14 eV, in 122 cases, and in r²SCAN+rVV10 by a mean 0.02 eV (1% of their mean size) and at most 0.15 eV, in 122 cases. It didn't repeat the formation energies.", "On lattice sites, a larger slab moved those differences in rev-vdW-DF2 by a mean 0.11 eV (13% of their mean size) and at most 0.53 eV, in 18 cases, and the formation energies by a mean 0.09 eV (5% of their mean size) and at most 0.59 eV, in 20 cases.", "Between the atoms, a larger slab moved those differences in rev-vdW-DF2 by a mean 0.08 eV (4% of their mean size) and at most 0.37 eV, in 9 cases, and the formation energies by a mean 0.05 eV (4% of their mean size) and at most 0.20 eV, in 9 cases.", "With three times the starts, on the same potential, 1 of 119 states and 1 of 15 tops were new or over 0.05 eV lower."], "sites": [{"site_under_the_outermost_atoms_Å": 0.0, "the_guest_lies": "beside or over the vacancy, rather than in it", "formation_energy_eV": {"rev-vdW-DF2": -0.98, "RPBE": -0.45, "BEEF-vdW": -0.85, "r²SCAN+rVV10": -1.04, "range": "0.59 eV, 71% of their mean size", "signs": "agree"}, "energy_over_that_at_4.6_Å_eV": {"rev-vdW-DF2": -2.93, "RPBE": -3.03, "BEEF-vdW": -2.88, "r²SCAN+rVV10": -3.42, "range": "0.54 eV, 18% of their mean size", "signs": "agree"}, "in_rev-vdW-DF2": {"move_off_the_site_Å": 2.32, "height_over_the_clean_face's_outermost_atoms_Å": 1.86, "nearest_neighbours_Å": {"Pt": [2.61, 2.62]}, "bader_charge_e": 0.12, "largest_move_of_a_film_atom_Å": 0.11, "it_and_its_neighbours_Å": "I 0.00 0.00 1.86; Pt -1.81 0.22 -0.01; Pt 0.43 -1.77 -0.02"}}, {"site_under_the_outermost_atoms_Å": 2.3, "the_guest_lies": "in the site", "formation_energy_eV": {"rev-vdW-DF2": 1.42, "RPBE": 2.07, "BEEF-vdW": 1.58, "r²SCAN+rVV10": 1.77, "range": "0.65 eV, 38% of their mean size", "signs": "agree"}, "energy_over_that_at_4.6_Å_eV": {"rev-vdW-DF2": -0.54, "RPBE": -0.51, "BEEF-vdW": -0.46, "r²SCAN+rVV10": -0.61, "range": "0.15 eV, 28% of their mean size", "signs": "agree"}, "in_rev-vdW-DF2": {"move_off_the_site_Å": 0.42, "height_over_the_clean_face's_outermost_atoms_Å": -1.89, "nearest_neighbours_Å": {"Pt": [2.69, 2.69, 2.69, 2.84, 2.84, 2.84, 2.85, 2.85, 2.85, 3.13, 3.13, 3.13]}, "bader_charge_e": 0.73, "largest_move_of_a_film_atom_Å": 0.23, "it_and_its_neighbours_Å": "I 0.00 0.00 -1.89; Pt -1.09 -1.27 0.22; Pt -0.55 1.59 0.21; Pt 1.66 -0.31 0.21; Pt -2.66 -0.89 -2.28; Pt -0.55 -2.76 -2.28; Pt 2.12 -1.86 -2.28; Pt -2.11 1.86 -2.28; Pt 0.56 2.76 -2.28; Pt 2.67 0.91 -2.28; Pt 0.53 -1.52 -4.57; Pt -1.58 0.31 -4.57; Pt 1.06 1.22 -4.57"}}, {"site_under_the_outermost_atoms_Å": 4.6, "the_guest_lies": "in the site", "formation_energy_eV": {"rev-vdW-DF2": 1.96, "RPBE": 2.59, "BEEF-vdW": 2.03, "r²SCAN+rVV10": 2.38, "range": "0.63 eV, 28% of their mean size", "signs": "agree"}, "in_rev-vdW-DF2": {"move_off_the_site_Å": 0.19, "height_over_the_clean_face's_outermost_atoms_Å": -4.39, "nearest_neighbours_Å": {"Pt": [2.77, 2.77, 2.78, 2.82, 2.82, 2.82, 2.82, 2.83, 2.83, 2.94, 2.95, 2.96]}, "bader_charge_e": 0.69, "largest_move_of_a_film_atom_Å": 0.16, "it_and_its_neighbours_Å": "I 0.00 0.00 -4.39; Pt -1.07 -1.25 -2.16; Pt -0.52 1.57 -2.17; Pt 1.65 -0.31 -2.16; Pt -2.12 1.86 -4.53; Pt -2.67 -0.90 -4.53; Pt -0.55 -2.77 -4.53; Pt 2.67 0.90 -4.53; Pt 0.56 2.77 -4.53; Pt 2.12 -1.86 -4.53; Pt 1.05 1.22 -6.85; Pt 0.52 -1.54 -6.85; Pt -1.61 0.30 -6.85"}}], "run_times": ["rev-vdW-DF2 single points on a crystal at several volumes in VASP (1 atoms): 353 s on 16 vCPUs (Intel Xeon).", "RPBE single points on a crystal at several volumes in VASP (1 atoms): 21 s on 16 vCPUs (AMD EPYC).", "BEEF-vdW single points on a crystal at several volumes in VASP (1 atoms): 467 s on 16 vCPUs (AMD EPYC).", "r²SCAN+rVV10 single points on a crystal at several volumes in VASP (1 atoms): 132 s on 16 vCPUs (AMD EPYC).", "a search with the learned potential PET-MAD, 4 runs (42 atoms): 36 to 86 s each on 16 vCPUs (AMD EPYC).", "rev-vdW-DF2 relaxation of a slab in VASP, with the learned potential PET-MAD choosing the steps, 7 runs (42 atoms): 332 to 712 s each on 16 vCPUs (AMD EPYC).", "rev-vdW-DF2 single point on a slab in VASP, with Bader's charges by critic2, 5 runs (42 atoms): 347 to 530 s each on 16 vCPUs (AMD EPYC, Intel Xeon).", "RPBE, BEEF-vdW and r²SCAN+rVV10 single points on a slab in VASP, 4 runs (42 atoms): 2,392 to 3,479 s each on 16 vCPUs (AMD EPYC, Intel Xeon).", "rev-vdW-DF2 test for spin in VASP, 4 runs (42 atoms): 726 to 5,736 s each on 16 vCPUs (AMD EPYC, Intel Xeon).", "rev-vdW-DF2 relaxation of a molecule, and its single points in four functionals, in VASP, 2 runs (2 atoms): 132 to 291 s each on 16 vCPUs (AMD EPYC, Intel Xeon)."]}